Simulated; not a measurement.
{"formula": "Sr2(SeO4)F2", "space_group": "C2/c", "property": "band gap under pressure", "method": {"name": "r²SCAN, from cells of slightly less and more volume with the shape and atoms relaxed, at 0 K", "program": "dft", "known_error": "In our tests of r²SCAN on nine mostly stiff crystals without moments, the gap's dE/d ln V was on average 1.0 eV from the measured one and its dE/dP 7 meV per GPa, though a soft crystal's error per GPa can be many times that."}, "notes": ["The remaining notes are on the crystal's structure and ground state.", "The gap in r²SCAN is typically 20 to 30% too narrow, by our tests."], "structure": {"cell": {"a": 13.871, "b": 4.566, "c": 8.744, "beta": 109.37}, "sites": [["Sr", "8f", 0.1635, 0.0221, 0.0796], ["Se", "4e", 0, 0.4562, 0.25], ["O", "8f", 0.0017, 0.2407, 0.4024], ["O", "8f", 0.1041, 0.343, 0.8021], ["F", "8f", 0.2452, 0.463, 0.6229]], "relaxed_in": "r²SCAN", "starting_structure": "a guess, made by putting other elements into another crystal's structure, and relaxing or resizing it with learned potentials"}, "values": {"gap_slope_with_pressure_meV_per_GPa": 37.5, "gap_slope_with_log_volume_eV": -2.59, "least_direct_gap_slope_with_log_volume_eV": -2.74, "hydrostatic_bulk_modulus_GPa": 69.0}, "ground_state": {"method": "r²SCAN", "program": "dft", "energy_above_hull_meV_per_atom": 2, "band_gap_eV": 4.84, "magnetic_order": "none"}, "notes_on_the_results": {"notes": ["With 2% less and more volume (steps of 0.02 in ln V), and the shape and atoms relaxed, the pressure changes by +1.44 and −1.31 GPa, which is a bulk modulus of 69.0 GPa. Each 1% of volume changes a by 0.47%, b by 0.22% and c by 0.29%, and the angles too.", "The r²SCAN gap changes by +52 meV when squeezed and by −52 meV when stretched, so dE/d ln V is −2.59 eV and dE/dP is 37.5 meV per GPa.", "The least direct gap changes by +55 meV when squeezed and by −55 meV when stretched, so its dE/d ln V is −2.74 eV and its dE/dP is 39.7 meV per GPa."]}, "run_times": {"this_property": ["r²SCAN relaxation in a fixed cell, 7 runs (18 atoms, 144 k-points): from 10 s (1 step) to 22 s (4 steps) on 16 vCPUs (AMD EPYC), summing to 2.0 min.", "r²SCAN single point with band energies, 3 runs (18 atoms, 36 k-points): from 8 s (bands at 52 k-points) to 11 s (bands at 42 k-points) on 16 vCPUs (AMD EPYC), summing to 28 s.", "Together these used 39 vCPU-minutes."]}}